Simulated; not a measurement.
{"formula": "La4AuGa3", "space_group": "Pmm2", "property": "electric field gradients and quadrupole couplings", "method": {"name": "r²SCAN", "program": "dft", "known_error": "These runs use's own PAW data, which differ from the ground state's."}, "notes": ["The gradients are for atoms at rest. Vzz is the tensor's principal value of largest size. A coupling is the size of eQVzz/h, for the isotope's tabulated quadrupole moment Q (Stone, IAEA, INDC(NDS)-0833, 2021). A site's number counts its element's sites in the structure's order.", "Spin–orbit coupling is left out, which can move the gradients at and beside Au. In our tests it moved some heavy elements' by next to nothing, and Bi's in Bi₂Se₃ by over half."], "structure": {"cell": {"a": 4.364, "b": 4.53, "c": 11.306}, "sites": [["La", "1a", 0, 0, 0], ["La", "1b", 0, 0.5, 0.4979], ["La", "1c", 0.5, 0, 0.279], ["La", "1d", 0.5, 0.5, 0.7748], ["Au", "1a", 0, 0, 0.7155], ["Ga", "1b", 0, 0.5, 0.2061], ["Ga", "1c", 0.5, 0, 0.5641], ["Ga", "1d", 0.5, 0.5, 0.0705]], "relaxed_in": "r²SCAN", "starting_structure": "a calculated one from the Alexandria database"}, "values": {"sites": {"La1": {"Vzz_1e21_V_per_m2": -3.56, "asymmetry": 0.51, "isotope": "139La", "quadrupole_coupling_size_MHz": 17.7, "highest_NQR_line_MHz": 3.69}, "La2": {"Vzz_1e21_V_per_m2": 9.88, "asymmetry": 0.07, "isotope": "139La", "quadrupole_coupling_size_MHz": 49.2, "highest_NQR_line_MHz": 10.5}, "La3": {"Vzz_1e21_V_per_m2": -2.19, "asymmetry": 0.66, "isotope": "139La", "quadrupole_coupling_size_MHz": 10.9, "highest_NQR_line_MHz": 2.23}, "La4": {"Vzz_1e21_V_per_m2": -7.57, "asymmetry": 0.32, "isotope": "139La", "quadrupole_coupling_size_MHz": 37.7, "highest_NQR_line_MHz": 7.99}, "Au": {"Vzz_1e21_V_per_m2": 19.9, "asymmetry": 0.46, "Vzz_axis": "along b", "isotope": "197Au", "quadrupole_coupling_size_MHz": 264, "highest_NQR_line_MHz": 136}, "Ga1": {"Vzz_1e21_V_per_m2": -3.03, "asymmetry": 0.69, "isotope": "69Ga", "quadrupole_coupling_size_MHz": 12.5, "highest_NQR_line_MHz": 6.75}, "Ga2": {"Vzz_1e21_V_per_m2": -3.73, "asymmetry": 0.72, "isotope": "69Ga", "quadrupole_coupling_size_MHz": 15.4, "highest_NQR_line_MHz": 8.34}, "Ga3": {"Vzz_1e21_V_per_m2": -3.93, "asymmetry": 0.63, "isotope": "69Ga", "quadrupole_coupling_size_MHz": 16.2, "highest_NQR_line_MHz": 8.63}}}, "ground_state": {"method": "r²SCAN", "program": "dft", "energy_above_hull_meV_per_atom": 44, "magnetic_order": "none"}, "notes_on_the_results": {"notes": ["By Löwdin's projections in the DFT code, Au's d orbitals hold 9.53 electrons, and dxy + dx²−y² − (dxz + dyz)/2 − dz² is −0.01, with z along the axis of Vzz. These counts move charge from anions to cations, so they compare only between sites with like neighbours, and to about 0.03 electron. A positive imbalance makes Vzz more positive, but uneven p orbitals, which aren't counted, often outweigh it.", "The gradient at Au is less sure than the known error says. Those of linear gold(I) were 11 to 38% too small, and those of square-planar gold(III) up to 1.9 mm/s off, most of all where the measured one is near zero.", "At La1, La2, La3, La4, Ga1, Ga2 and Ga3, a coarser mesh of k-points may change the gradient by up to a quarter, or by 0.04 × 10²¹ V/m² where it is small."]}, "run_times": {"this_property": ["r²SCAN single point with electric field gradients (8 atoms, 1,690 k-points): 4.9 min on 4 vCPUs (Intel Xeon).", "r²SCAN single point with electric field gradients on a coarser k-mesh as a check (8 atoms, 800 k-points): 59 s on 4 vCPUs (Intel Xeon).", "r²SCAN single point (8 atoms, 384 k-points): 59 s on 4 vCPUs (AMD EPYC).", "Together these used 28 vCPU-minutes."]}}